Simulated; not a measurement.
{"formula": "SrNiRuAs2", "space_group": "I-4m2", "property": "magnetocrystalline anisotropy and orbital moments", "method": {"name": "r²SCAN with spin–orbit coupling, in the projected form, by second variation, summed by tetrahedra", "program": "dft", "known_error": "On 20 ferromagnetic metals in our tests, given their measured structures and orders, it had the measured easy direction for 16 and the anisotropy constant within a factor of two for 10, but another order can reverse its sign. r²SCAN has no unique form for spins that can tilt. On 60 random magnets with small cells, in the DFT code but with smearing, older PAW data and coarser k-meshes, the spin–orbit part in its multicollinear form, which we trust less, differed from the projected form's by a median of 21%, and had the other sign for 6. In the projected form, second variation came within 10% of self-consistent runs for 56 of the 58 of those that had both."}, "notes": ["The anisotropy is for 0 K, and includes the dipolar energy. We haven't tested the orbital moments against measurements."], "caution": "The crystal's structure or ground state is in some doubt; see the notes after the results.", "values": {"anisotropy_constant_MJ_per_m3": -0.23, "anisotropy_energy_meV_per_magnetic_atom": -0.069, "easy_plane_at_right_angles_to": "c", "direction_is_clear_of_the_k_point_error": true, "spin_magnetisation_T": 0.06, "orbital_moments_μB": {"spins along c": {"Ni": 0.008, "Ru": -0.015}, "spins along a": {"Ni": 0.004, "Ru": -0.001}}}, "structure": {"cell": {"a": 3.973, "c": 12.207}, "sites": [["Sr", "2a", 0, 0, 0], ["Ni", "2c", 0, 0.5, 0.25], ["Ru", "2d", 0, 0.5, 0.75], ["As", "4e", 0, 0, 0.3593]], "relaxed_in": "r²SCAN", "starting_structure": "a calculated one from the Open Quantum Materials Database"}, "ground_state": {"method": "r²SCAN", "program": "dft", "energy_above_hull_meV_per_atom": 47, "magnetic_order": "ferromagnetic", "kind_of_order_is_decided_in_this_method": false}, "notes_on_the_results": {"notes": ["Spin–orbit coupling is added to the collinear state by second variation. In r²SCAN the spin moments within atomic spheres are Ni 0.26, Ru 0.19 μB. The magnetic atoms are taken to be those of Ni and Ru.", "The spins lie in the plane at right angles to c. Along c they cost 0.069 meV per magnetic atom more, so K = −0.229 MJ/m³, to within about 0.015 from the k-points and how they are summed.", "In meV per magnetic atom, the energy along a less that along c is made of −0.059 from spin–orbit coupling in second variation with smearing, −0.009 from removing the smearing and +0.000 from the dipolar fields between the atoms (without a sample's shape). Half the change in each element's spin–orbit energy is Sr −0.002, Ni −0.010, Ru −0.051, As +0.010. That splits what two elements cause together equally between them, and would add up to the first part if second order were exact.", "Orbital moments are means over a site's atoms, projected on orthogonalised (Löwdin) atomic orbitals, in second variation, and positive where parallel to the atom's spin.", "The anisotropy field 2|K|/M would be 9.5 T, but no field, magnetic hardness or energy product is given as a value where μ₀M is under 0.2 T.", "The dipolar part is summed over the spin density of the run without spin–orbit coupling. It leaves out each atom's field on itself, taking an atom to be all the points that lie nearest to it.", "In its projected form, r²SCAN sees the spin density only along the direction that is being tested, so a tilt of the spins away from that direction has no exchange field.", "The finest k-mesh has 4,096 points. The directions' energies are summed on it by tetrahedra, which have no smearing but converge more slowly with the k-mesh. The density, the spin and orbital moments and the elements' shares have a Gaussian smearing of 0.1 eV. The PAW data and the cutoff, of 528 eV, are the defaults of the DFT code.", "The remaining notes are on the crystal's structure and ground state.", "The magnetic order is undecided, since the lowest states are too close to rank with confidence. DFT often gives a metal weak moments that the real one lacks, so this one's may not be real."]}, "run_times": {"this_property": ["r²SCAN single point (5 atoms, 512 k-points, spin-polarised): 31 s on 4 vCPUs (Intel Xeon).", "NumPy and SciPy, dipolar sum over the spin density: 4 s on 4 vCPUs (Intel Xeon).", "r²SCAN single point with force-theorem magnetic anisotropy, continued from the converged state, 2 runs (5 atoms, 512 k-points, spin-polarised): 66 s and 3.7 min (4,096-point k-mesh for the non-self-consistent bands) on 4 vCPUs (Intel Xeon).", "Together these used 22 vCPU-minutes."]}}